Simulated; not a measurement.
{"series": "Permittivity and gap: rutile TiO₂ with 4 Sc for Ti and 4 M for Ti in 8 formula units, in the lowest arrangement found, stress-free", "what_changes": "M", "about": "These values are gathered from the members' own records, and the series may have further members that aren't given here. A pair of members is compared in the methods that have both. The methods disagree on it if two put it in opposite orders, each by more than any stated margin, and it's otherwise too close to tell if one is within that margin. Signs are counted likewise. A percentage is null where the mean size is within the margin. Agreement between methods doesn't show that they're right.", "quantities": [{"quantity": "1000 over the mean static permittivity", "methods_and_checks": ["DFT in VASP at 0 K, in small ordered cells, from structures that the learned potential PET-MAD proposed. Each functional has its own relaxations. A ferroelectric cell's permittivity is that of one frozen domain. So a dopant or strain that makes it more polar can lower it here, and yet raise it at room temperature, by bringing the Curie point nearer. No such permittivity has a check against measurements. Of the checks against measurements that bear on such cells, r²SCAN+rVV10 passed 1 and missed 3, as the members' records say. It missed the check of changes with doping and alloying. A doped cell is one arrangement in one shape of cell, either of which can decide the sign of a change. Undoped rutile TiO₂ is much too soft here. Its permittivity in r²SCAN+rVV10 is about 270 along a and 440 along c, against a measured 90 and 167 at room temperature, and 115 and 251 at 4 K (Samara and Peercy). So it probably turns polar too readily with strain or dopants. In PBEsol even the stress-free crystal distorts, by its vibration at (½, ½, ¼), which the real one doesn't."], "members": [{"member": "Sb", "note": "As the cell repeats, its added Sb and Sc atoms form an endless network of sites under 4.7 Å apart.", "r²SCAN+rVV10": 72.2, "PBEsol": 66.7, "LDA": 69.9}, {"member": "Ta", "note": "As the cell repeats, its added Sc and Ta atoms form an endless network of sites under 4.7 Å apart.", "r²SCAN+rVV10": 29.7, "PBEsol": 27.4, "LDA": 29.8}], "agreement": {"margin": 0.6, "all methods": {"on_each_member's_sign": {"agree": 2, "disagree": 0}, "on_each_pair's_order": {"agree": 1, "disagree": 0}}, "PBEsol against r²SCAN+rVV10": {"on_each_member's_sign": {"agree": 2, "disagree": 0}, "on_each_pair's_order": {"agree": 1, "disagree": 0}, "mean_difference": -3.9, "mean_absolute_difference_as_percent_of_the_mean_size": 7.7, "mean_absolute_difference_in_changes_between_members_as_percent_of_their_mean_size": 7.5}, "LDA against r²SCAN+rVV10": {"on_each_member's_sign": {"agree": 2, "disagree": 0}, "on_each_pair's_order": {"agree": 1, "disagree": 0}, "mean_difference": -1.1, "mean_absolute_difference_as_percent_of_the_mean_size": 2.4, "mean_absolute_difference_in_changes_between_members_as_percent_of_their_mean_size": 5.6}}}, {"quantity": "the permittivity between fields of ±1 MV/cm along the most polarisable axis", "methods_and_checks": ["DFT in VASP at 0 K, in small ordered cells, from structures that the learned potential PET-MAD proposed. Each functional has its own relaxations. Of the checks against measurements that bear on such cells, r²SCAN+rVV10 passed none and missed 1, as the members' records say. A doped cell is one arrangement in one shape of cell, either of which can decide the sign of a change."], "members": [{"member": "Sb", "note": "As the cell repeats, its added Sb and Sc atoms form an endless network of sites under 4.7 Å apart.", "r²SCAN+rVV10": 14.6, "PBEsol": 15.7, "LDA": 15.0}, {"member": "Ta", "note": "As the cell repeats, its added Sc and Ta atoms form an endless network of sites under 4.7 Å apart.", "r²SCAN+rVV10": 35.6, "PBEsol": 38.4, "LDA": 35.1}], "agreement": {"margin": 1.1, "all methods": {"on_each_member's_sign": {"agree": 2, "disagree": 0}, "on_each_pair's_order": {"agree": 1, "disagree": 0}}, "PBEsol against r²SCAN+rVV10": {"on_each_member's_sign": {"agree": 2, "disagree": 0}, "on_each_pair's_order": {"agree": 1, "disagree": 0}, "mean_difference": 1.95, "mean_absolute_difference_as_percent_of_the_mean_size": 7.8, "mean_absolute_difference_in_changes_between_members_as_percent_of_their_mean_size": 8.1}, "LDA against r²SCAN+rVV10": {"on_each_member's_sign": {"agree": 2, "disagree": 0}, "on_each_pair's_order": {"agree": 1, "disagree": 0}, "mean_difference": -0.05, "mean_absolute_difference_as_percent_of_the_mean_size": 1.8, "mean_absolute_difference_in_changes_between_members_as_percent_of_their_mean_size": 4.3}}}, {"quantity": "the gap, in eV", "methods_and_checks": ["DFT in VASP at 0 K, in small ordered cells, from structures that the learned potential PET-MAD proposed. Each functional has its own relaxations, but for the hybrids and any G₀W₀, which are on the r²SCAN+rVV10 structures. Of the checks against measurements that bear on such cells, HSE06 passed 1 and missed none, as the members' records say. A doped cell is one arrangement in one shape of cell, either of which can decide the sign of a change."], "members": [{"member": "Sb", "note": "As the cell repeats, its added Sb and Sc atoms form an endless network of sites under 4.7 Å apart.", "r²SCAN+rVV10": 2.31, "PBEsol": 1.58, "LDA": 1.71, "HSE06": 3.48, "dielectric-dependent hybrid": 3.91}, {"member": "Ta", "note": "As the cell repeats, its added Sc and Ta atoms form an endless network of sites under 4.7 Å apart.", "r²SCAN+rVV10": 3.67, "PBEsol": 3.15, "LDA": 3.14, "HSE06": 4.77, "dielectric-dependent hybrid": 4.94}], "agreement": {"margin": 0.02, "all methods": {"on_each_member's_sign": {"agree": 2, "disagree": 0}, "on_each_pair's_order": {"agree": 1, "disagree": 0}}, "PBEsol against r²SCAN+rVV10": {"on_each_member's_sign": {"agree": 2, "disagree": 0}, "on_each_pair's_order": {"agree": 1, "disagree": 0}, "mean_difference": -0.625, "mean_absolute_difference_as_percent_of_the_mean_size": 20.9, "mean_absolute_difference_in_changes_between_members_as_percent_of_their_mean_size": 15.4}, "LDA against r²SCAN+rVV10": {"on_each_member's_sign": {"agree": 2, "disagree": 0}, "on_each_pair's_order": {"agree": 1, "disagree": 0}, "mean_difference": -0.565, "mean_absolute_difference_as_percent_of_the_mean_size": 18.9, "mean_absolute_difference_in_changes_between_members_as_percent_of_their_mean_size": 5.1}, "HSE06 against r²SCAN+rVV10": {"on_each_member's_sign": {"agree": 2, "disagree": 0}, "on_each_pair's_order": {"agree": 1, "disagree": 0}, "mean_difference": 1.13, "mean_absolute_difference_as_percent_of_the_mean_size": 38.0, "mean_absolute_difference_in_changes_between_members_as_percent_of_their_mean_size": 5.1}, "dielectric-dependent hybrid against r²SCAN+rVV10": {"on_each_member's_sign": {"agree": 2, "disagree": 0}, "on_each_pair's_order": {"agree": 1, "disagree": 0}, "mean_difference": 1.44, "mean_absolute_difference_as_percent_of_the_mean_size": 48.0, "mean_absolute_difference_in_changes_between_members_as_percent_of_their_mean_size": 24.3}}}]}